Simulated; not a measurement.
{"formula": "Cs2Au2Tl", "space_group": "C2/c", "property": "optical response and colour of a metal", "method": {"name": "r²SCAN", "program": "dft", "known_error": "In our tests on 21 metals, its reflectance near 633 nm missed the measured one by 4 percentage points in the median, but by 19 to 28 in copper, TiN and AuAl₂, and in an earlier test by 38 in VN."}, "notes": ["The spectrum is that of independent particles, without local fields or spin–orbit coupling. The free electrons' damping isn't calculated, but taken as 0.1 eV. The transitions between bands are smeared by 0.1 eV, and their lifetimes, which would smooth peaks and dips, are left out.", "A reflectance is a flat surface's at normal incidence, and the colour is that of its mirror reflection in daylight. They and ε are means over polarisations. The film is free-standing and has that mean ε, and the sunlight is AM1.5G. The sphere is far smaller than the wavelength, and a value for a range is a mean over photon energy.", "r²SCAN puts the filled d bands of Au too high, so any transitions from them begin too low, in a true metal by some tenths of an eV.", "The lowest plasmon is taken as the first energy at which ε₁ rises through zero with an ε₂ under 2, or under 5 if that zero is sharp. The strongest peak of energy loss can lie far higher."], "values": {"unscreened_plasma_energy_of_free_electrons_eV": 1.66, "least_unscreened_plasma_energy_over_polarisations_eV": 1.45, "polarisation_of_plasmon_and_onset": "in the direction in which the crystal conducts best", "lowest_plasmon_eV": 6.79, "interband_onset_eV": null, "reflectance_percent": {"450 nm": 41, "550 nm": 45, "633 nm": 40, "650 nm": 39}, "permittivity_at_633_nm": {"ε1": 4.5, "ε2": 11}, "interband_ε2": {"0.5 eV": 27, "0.75 eV": 14, "1 eV": 11, "1.25 eV": 10, "1.5 eV": 11, "2 eV": 12, "3 eV": 4.3, "5 eV": 4.0}, "colour_CIELAB": {"L*": 72, "a*": -4, "b*": 4, "C*": 5}, "sunlight_absorbed_by_an_opaque_piece_percent": 59, "daylight_through_a_10_nm_film_percent": 37, "width_of_hyperbolic_range_eV": 0.0, "absorption_of_a_small_sphere_in_water_um2_per_um3": {"400 to 700 nm": 27, "700 to 1350 nm": 7.9}, "mean_interband_ε2_from_800_to_2500_nm": 13}, "structure": {"cell": {"a": 11.969, "b": 7.114, "c": 8.835, "beta": 104.24}, "sites": [["Cs", "8f", 0.143, 0.1362, 0.1287], ["Au", "8f", 0.1456, 0.3564, 0.4933], ["Tl", "4e", 0, 0.5967, 0.25]], "relaxed_in": "r²SCAN", "starting_structure": "a calculated one from the Alexandria database"}, "ground_state": {"method": "r²SCAN", "program": "dft", "energy_above_hull_meV_per_atom": 46, "magnetic_order": "none"}, "notes_on_the_results": {"notes": ["The free electrons' plasma energy is 1.66 eV (1.8 nearly perpendicular to the ab plane, 1.7 at 3° from a and 1.4 along b). The plasmon is given for light polarised in the direction in which the crystal conducts best. That polarisation's ε₁ first rises through zero at 0.84 eV, but with an ε₂ of 17 that is too damped to count as a plasmon. The lowest zero that is sharp, or has little loss, is the plasmon at 6.79 eV.", "Up to 8 eV, the mean ε₂ of the transitions between bands has local peaks of 13 at 2.1 eV and 5.0 at 3.7 eV. For light polarised in the direction in which the crystal conducts best, the ε₂ of the transitions between bands is already over 1 at 0.3 eV, the lowest energy that is looked at, so no onset is given. A clear window, in which it stays under 1 just above the plasmon, is looked for only where the plasmon lies under 5 eV.", "At 633 nm, by axis, ε is 0.24 + 15i nearly perpendicular to the bc plane, 4.1 + 9.5i along b and 9.1 + 9.4i at 4° from c. Depending on the polarisation, the reflectance runs from 36 to 49%, a contrast of 14 points by the unrounded values.", "Between 0.5 and 5 eV, a small sphere of it in water absorbs with its most prominent peak at 2.99 eV, where its cross-section for each volume is 49 μm² per μm³ and ε is −2.7 + 4.5i for the polarisation that absorbs most. By 5 eV that cross-section has risen further, to 69. The sphere's plasmon needs ε₁ near −3.5 and a small ε₂.", "From 1.99 eV to 6.82 eV, ε₁ is negative for one polarisation and positive for another, and that is the widest of several such stretches. But to count as hyperbolic it has to be larger in size than ε₂ in both, and no such range is 0.05 eV wide. Within that stretch it comes nearest at 3.05 eV, where ε is −2.3 + 4.4i at 15° from a and 1.7 + 3.3i along b."]}, "run_times": {"this_property": ["r²SCAN single point with independent-particle optics (10 atoms, 192 k-points, 167 bands, k·p interpolation between the k-points): 1.7 min on 16 vCPUs (Intel Xeon)."]}}